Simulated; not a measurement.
{"formula": "Li2(BF4)F", "space_group": "I4_1/amd", "property": "Seebeck coefficient against doping and temperature", "of": {"carriers": "electrons"}, "method": {"name": "Boltzmann equation at a constant relaxation time, on r²SCAN's bands with spin–orbit coupling", "program": "The DFT code and BoltzTraP2 26.3.1", "known_error": "In our only tests with gaps over 1 eV in r²SCAN, on three oxides and TiCoSb, whose gaps reach 2.2 eV, it fell short of all 14 measured coefficients, typically by a third."}, "notes": ["BoltzTraP2 interpolated the bands from 52 k-points that symmetry leaves distinct, and misses further points near the edges by about 1 meV.", "Each mass is that of one parabolic band with as many electrons and the same conductivity or Seebeck coefficient.", "The values without an axis are for grains of all orientations side by side.", "While one sign of carrier conducts, the coefficient depends on how the relaxation time changes with energy, and not on its length. The second set of values has scattering in proportion to the density of states, which in doped crystals missed measurements by more, nearly always falling short, and sometimes had the wrong sign.", "The highest power factor is sought among the dopings of 10¹⁷ to 10²¹ per cm³ that give the coefficient the carriers' own sign, and leave the Fermi level within 0.5 eV of the gap.", "Doping only moves the Fermi level in the static crystal's bands, which is crude at 10²¹ per cm³. Phonon drag and polarons are left out, and whether the crystal can be so doped or so heated isn't calculated.", "The remaining notes are on the crystal's structure and ground state.", "The gap of a halide in r²SCAN is typically 25 to 35% too narrow, by our tests."], "structure": {"origin_choice": 2, "cell": {"a": 5.171, "c": 11.841}, "sites": [["Li", "8c", 0, 0, 0], ["B", "4b", 0, 0.25, 0.375], ["F", "4a", 0, 0.75, 0.125], ["F", "16h", 0, 0.0275, 0.3079]], "relaxed_in": "r²SCAN", "starting_structure": "a calculated one from the Materials Project"}, "values": {"net_doping_per_cm3": [1e+18, 1e+19, 1e+20, 1e+21], "seebeck_coefficient_microvolt_per_K": {"300 K": [-450, -256, -94, -22], "600 K": [-539, -343, -159, -44], "900 K": [-592, -395, -205, -66]}, "seebeck_coefficient_with_scattering_by_density_of_states_microvolt_per_K": {"300 K": [-400, -211, -66, -12], "600 K": [-492, -297, -121, -25], "900 K": [-545, -348, -162, -39]}, "seebeck_coefficient_by_axis_microvolt_per_K": {"a": {"300 K": [-449, -256, -93, -22], "600 K": [-539, -342, -159, -44], "900 K": [-592, -394, -204, -65]}, "c": {"300 K": [-450, -256, -94, -23], "600 K": [-540, -343, -159, -46], "900 K": [-592, -395, -205, -68]}}, "conductivity_over_relaxation_time_1e18_per_ohm_m_s": {"300 K": [0.039, 0.39, 3.9, 35], "600 K": [0.039, 0.39, 3.8, 35], "900 K": [0.038, 0.38, 3.8, 35]}, "conductivity_over_relaxation_time_by_axis_1e18_per_ohm_m_s": {"a": {"300 K": [0.04, 0.4, 3.9, 35], "600 K": [0.039, 0.39, 3.9, 35], "900 K": [0.039, 0.39, 3.8, 35]}, "c": {"300 K": [0.038, 0.38, 3.8, 34], "600 K": [0.037, 0.37, 3.7, 34], "900 K": [0.037, 0.37, 3.7, 34]}}, "fermi_level_above_the_conduction_band_bottom_eV": {"300 K": [-0.07, 0.0, 0.1, 0.48], "600 K": [-0.19, -0.07, 0.08, 0.48], "900 K": [-0.34, -0.16, 0.05, 0.47]}, "conductivity_mass_in_electron_masses": {"300 K": [0.72, 0.72, 0.73, 0.81], "600 K": [0.73, 0.73, 0.74, 0.81], "900 K": [0.74, 0.74, 0.75, 0.81]}, "seebeck_mass_in_electron_masses": {"300 K": [0.71, 0.71, 0.72, 0.74], "600 K": [0.71, 0.71, 0.72, 0.75], "900 K": [0.72, 0.72, 0.72, 0.75]}, "highest_power_factor_over_relaxation_time_1e10_W_per_m_K2_s": {"300 K": 3.6, "600 K": 9.9, "900 K": 18}, "doping_at_that_power_factor_per_cm3": {"300 K": 5e+19, "600 K": 1e+20, "900 K": 3e+20}, "seebeck_coefficient_at_that_power_factor_microvolt_per_K": {"300 K": -130, "600 K": -133, "900 K": -136}, "gap_of_these_bands_eV": 8.63}, "ground_state": {"method": "r²SCAN", "program": "dft", "energy_above_hull_meV_per_atom": 29, "magnetic_order": "none"}, "notes_on_the_results": {"notes": ["The bands have a gap of 8.63 eV, against a gap of 8.64 eV without spin–orbit coupling.", "Within 0.3 eV of their bottom, the conduction bands have minima at Γ (one valley)."]}, "run_times": {"this_property": ["r²SCAN+SOC single point with band energies, 3 runs (16 atoms, 75 k-points): from 6 s (bands at 3 k-points) to 10 s (bands at 59 k-points) on 16 vCPUs, summing to 23 s.", "BoltzTraP2, band interpolation and Boltzmann transport (16 atoms, 7 bands, 52 irreducible k-points): 4 s on 4 vCPUs (Intel Xeon).", "BoltzTraP2, band interpolation and search for valleys (16 atoms, 7 bands, 52 irreducible k-points): 3 s on 4 vCPUs (Intel Xeon).", "Together these used 6.6 vCPU-minutes."]}}